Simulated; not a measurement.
{"formula": "AgMgInF6", "space_group": "P4_2nm", "property": "large polarons", "method": {"name": "r²SCAN, by Fröhlich's model and Feynman's solution of it, from the band masses, the Born charges and the vibrations at Γ", "program": "dft", "known_error": "In our tests on six simple semiconductors and halides, the electrons' coupling lay within 20% of the value that follows from measurements in five (listed by Devreese, arXiv:cond-mat/0004497) and was half of it in CuCl (whose measured phonon we took from memory), and holes, edges of d or f bands and compounds of Pb, Bi or Po weren't tested."}, "notes": ["Spin–orbit coupling is left out. Where an edge is made of the levels of In, other than s levels, it can change that carrier's mass severalfold, and the other values change with the mass.", "Masses are in electron masses, at the polar phonons' energy from each band edge, and α is the Fröhlich coupling. The model leaves out short-range forces, which can trap a carrier whatever its α.", "The remaining notes are on the crystal's structure and ground state.", "r²SCAN puts Cu's and Ag's filled d levels too high, so such a compound's gap is typically 1 to 2 eV too narrow, and can close."], "caution": "Some of these results are doubtful; see the notes after them.", "values": {"electron_frohlich_coupling": 3.41, "electron_polaron_binding_meV": 162, "electron_polaron_mass_m_e": 1.1, "hole_frohlich_coupling": 13.3, "hole_polaron_binding_meV": null, "hole_polaron_mass_m_e": null, "mean_longitudinal_polar_phonon_meV": 45}, "structure": {"cell": {"a": 5.036, "c": 9.84}, "sites": [["Ag", "2a", 0, 0, 0], ["Mg", "2a", 0, 0, 0.3309], ["In", "2a", 0, 0, 0.6697], ["F", "4c", 0.1721, 0.1721, 0.4954], ["F", "4c", 0.2102, 0.2102, 0.1954], ["F", "4c", 0.2222, 0.2222, 0.8083]], "relaxed_in": "r²SCAN", "starting_structure": "a calculated one from the Alexandria database"}, "ground_state": {"method": "r²SCAN", "program": "dft", "energy_above_hull_meV_per_atom": 39, "magnetic_order": "none"}, "notes_on_the_results": {"notes": ["ε∞ is 2.34 and ε₀ is 6.07, and 1/ε∞ − 1/ε₀, as a mean over directions, is 0.262. The longitudinal polar modes that screen most lie between 23 and 68 meV.", "Electrons, at Γ: the conductivity mass is 0.52, and α uses ⟨√m⟩² = 0.52. Summed over the polar modes, α is 3.41, and with a mean phonon of 45 meV the length √(ħ/2mω) is 12.7 Å. The polaron is bound by 162 meV, and its mass is 1.1.", "Holes, at R: the conductivity mass is 4.6, and α uses ⟨√m⟩² = 8.5, over 2 bands. Summed over the polar modes, α is 13.35, and with a mean phonon of 46 meV the length √(ħ/2mω) is 3.1 Å. The polaron is bound by 1010 meV, and its mass is 9200. With the band's anisotropy, the coupling is taken to add to the polaron's mass as α = 18.49 would in a round band. The bands' mixing, which is left out, would make the polaron heavier. By direction and band, the masses run from about 1.4 to 96 or more, so one mass stands for them only roughly. The polaron's binding and mass count as no value, since so strongly coupled a carrier may well trap itself and hop, which a large polaron's model doesn't describe.", "The lowest vibration at Γ, at 21 cm⁻¹, is too near zero to tell whether the crystal would distort.", "The stiffness against its softest strain is too small, or too uncertain, to tell whether the structure is mechanically stable."]}, "run_times": {"this_property": ["r²SCAN DFPT Γ-point phonons, permittivity and Born charges with their ground state (18 atoms, 64 k-points, further k-points of its own for the field's response): 54 s on 16 vCPUs (AMD EPYC).", "r²SCAN single point with band energies, 2 runs (18 atoms, 75 k-points): 10 s (bands at 49 k-points) and 10 s (bands at 56 k-points) on 16 vCPUs (AMD EPYC).", "Together these used 20 vCPU-minutes."]}}